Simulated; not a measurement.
{"material": "amorphous Zr₀.₈Hf₀.₂O₂ on Ga₂AsSb", "family": "amorphous insulators on silicon, germanium and other cubic channels", "design": {"channel": "Ga2AsSb", "host": "Zr", "guest": "Hf", "share": 0.2, "nitrogen": 0}, "what": "one periodic stack of amorphous Zr₀.₈Hf₀.₂O₂ and Ga₂AsSb(001), with two interfaces", "formula": "Ga48Hf9Zr36As20O102Sb20", "method": "A stack is periodic, with two abrupt interfaces on Ga₂AsSb(001), and has no native oxide, interlayer, hydrogen or fixed charge. Both of the channel's faces end in Ga. The insulator has just enough extra anions to take the electrons of the faces' cut bonds. The channel is an unstrained, ordered cell of eight atoms, and not a random alloy. The insulator was melted and quenched between the faces by the learned potential PET-MAD, with every mass set to 25 u, under restraints that keep the channel whole, its back bonds free of anions, the anions apart and the film unpolarised. Then r²SCAN relaxed it for up to about eight steps at one k-point, with the channel's inner planes held, and lined up the two sides by the potentials at their atoms. The insulator's edges are medians over 6 cells of the glass alone, which PET-MAD quenched and r²SCAN relaxed. They are from PBE0 with 1/ε∞ of exact exchange, in one snapshot of PET-MAD's zero-point and 300 K vibrations. The channel's edges are HSE06's at r²SCAN's lattice, with the valence edge raised as spin–orbit coupling raises r²SCAN's. The code is our DFT code, but for the channel's lattice and spin–orbit shift and the glass's ε∞, which are VASP's.", "check_against_measurements": {"summary": "This method failed its check, against internal photoemission from one group on 12 channels and photoemission from seven groups on silicon. Between channels, a change in the insulator's conduction edge over the channel's valence edge was 0.68 eV off (root mean square), where 0.5 was allowed and predicting no change gives 0.70. A change of insulator was 0.69 eV off for electrons, against 0.64, and 0.87 for holes, against 0.92. Without silica, both were about twice as far off as predicting no change. Against internal photoemission, the conduction edges of insulators other than silica lay 0.5 eV too low on silicon, on average, and 0.5 eV too high on germanium. Barriers for holes were 0.7 eV too high on average, and Al₂O₃'s and HfO₂'s on silicon 0.9 to 2.3 eV too high. Nine of the alloy channels weren't compared, SiGe among them. The channel's gap, which the barrier for electrons subtracts, is unchecked, as are the density, the permittivity and the bonds.", "properties": {}}, "caveats": ["The potential feels no long-range field, and it sets where the ions near the interface end up, and so the interface's dipole. Melting eight pairs again in r²SCAN moved their mean barriers by up to 0.7 eV, and the standard errors leave that out.", "A stack has a gap if r²SCAN gives it over 0.3 eV at its one k-point. The others are averaged in, and the mean is unsound if they are the majority.", "By our own rule, a cell is partly crystallised if its cations' strongest Bragg peak is over half a perfect crystal's. Glassy ones have 0.15 to 0.4 of it, and some lie between.", "The hybrid's gaps of these glasses can miss those of real films by about 2 eV either way. Silica's is 9.9 eV against a measured 8.9 (Afanas'ev and Stesmans, 2000)."], "this_stack": {"electron_barrier_ev": 1.735, "hole_barrier_ev": 3.386, "r2scan_gap_at_one_k_point_ev": 1.245}, "mean_of_all_stacks": {"electron_barrier_ev": 1.904, "hole_barrier_ev": 3.216, "percent_with_a_gap": 100.0}, "partly_crystallised": false, "strongest_bragg_peak_of_the_cations": 0.335, "mean_atom_of_the_channel_faces": {"bonds_to_insulator_anions": 2.125, "bonds_to_insulator_cations": 0.0, "bonds_along_the_face": 0.0, "share_with_under_four_bonds": 0.0}, "largest_force_left_ev_angstrom": 0.362, "quench_ps": 13.8, "structure_from_learned_potential": {"lattice_angstrom": [[11.814, 0.0, 0.0], [0.0, 11.814, 0.0], [0.0, 0.0, 30.263]], "sites_fractional": [["Ga", 0.0008, 0.9564, 0.4876], ["Ga", 0.3001, 0.2952, 0.4928], ["Ga", 0.0318, 0.4976, 0.5248], ["Ga", 0.224, 0.71, 0.4901], ["Ga", 0.5291, 0.0036, 0.4835], ["Ga", 0.7262, 0.2233, 0.4913], ["Ga", 0.499, 0.4722, 0.4778], ["Ga", 0.7697, 0.7779, 0.4786], ["As", 0.1371, 0.3889, 0.4482], ["Sb", 0.378, 0.127, 0.4425], ["As", 0.129, 0.8551, 0.4383], ["Sb", 0.3827, 0.6273, 0.4352], ["As", 0.6348, 0.3609, 0.4365], ["Sb", 0.8912, 0.1262, 0.4455], ["As", 0.637, 0.8841, 0.4313], ["Sb", 0.8888, 0.6056, 0.4495], ["Ga", 0.0212, 0.2599, 0.3957], ["Ga", 0.2412, 0.9991, 0.3927], ["Ga", 0.0015, 0.7361, 0.3923], ["Ga", 0.2381, 0.4981, 0.391], ["Ga", 0.5081, 0.2454, 0.3898], ["Ga", 0.7551, 0.0149, 0.3893], ["Ga", 0.5167, 0.756, 0.3875], ["Ga", 0.7495, 0.5051, 0.3931], ["As", 0.125, 0.125, 0.3416], ["Sb", 0.375, 0.375, 0.3416], ["As", 0.125, 0.625, 0.3416], ["Sb", 0.375, 0.875, 0.3416], ["As", 0.625, 0.125, 0.3416], ["Sb", 0.875, 0.375, 0.3416], ["As", 0.625, 0.625, 0.3416], ["Sb", 0.875, 0.875, 0.3416], ["Ga", 0.0087, 0.0, 0.2928], ["Ga", 0.2413, 0.25, 0.2928], ["Ga", 0.0087, 0.5, 0.2928], ["Ga", 0.2413, 0.75, 0.2928], ["Ga", 0.5087, 0.0, 0.2928], ["Ga", 0.7413, 0.25, 0.2928], ["Ga", 0.5087, 0.5, 0.2928], ["Ga", 0.7413, 0.75, 0.2928], ["As", 0.125, 0.375, 0.244], ["Sb", 0.375, 0.125, 0.244], ["As", 0.125, 0.875, 0.244], ["Sb", 0.375, 0.625, 0.244], ["As", 0.625, 0.375, 0.244], ["Sb", 0.875, 0.125, 0.244], ["As", 0.625, 0.875, 0.244], ["Sb", 0.875, 0.625, 0.244], ["Ga", 0.0087, 0.25, 0.1952], ["Ga", 0.2413, 0.0, 0.1952], ["Ga", 0.0087, 0.75, 0.1952], ["Ga", 0.2413, 0.5, 0.1952], ["Ga", 0.5087, 0.25, 0.1952], ["Ga", 0.7413, 0.0, 0.1952], ["Ga", 0.5087, 0.75, 0.1952], ["Ga", 0.7413, 0.5, 0.1952], ["As", 0.125, 0.125, 0.1464], ["Sb", 0.375, 0.375, 0.1464], ["As", 0.125, 0.625, 0.1464], ["Sb", 0.375, 0.875, 0.1464], ["As", 0.625, 0.125, 0.1464], ["Sb", 0.875, 0.375, 0.1464], ["As", 0.625, 0.625, 0.1464], ["Sb", 0.875, 0.875, 0.1464], ["Ga", 0.0144, 0.9964, 0.095], ["Ga", 0.2405, 0.2459, 0.0989], ["Ga", 0.0112, 0.5047, 0.0974], ["Ga", 0.239, 0.747, 0.0955], ["Ga", 0.5132, 0.0016, 0.0975], ["Ga", 0.7448, 0.24, 0.0982], ["Ga", 0.5124, 0.5033, 0.0982], ["Ga", 0.7401, 0.7486, 0.096], ["As", 0.1321, 0.3769, 0.0518], ["Sb", 0.3692, 0.1174, 0.0497], ["As", 0.1265, 0.8682, 0.0419], ["Sb", 0.3845, 0.6318, 0.0475], ["As", 0.6306, 0.3715, 0.0536], ["Sb", 0.8775, 0.1178, 0.0455], ["As", 0.6314, 0.8829, 0.048], ["Sb", 0.8803, 0.6282, 0.0461], ["Ga", 0.0084, 0.2623, 0.0049], ["Ga", 0.2814, 0.9618, 0.9966], ["Ga", 0.9859, 0.7659, 0.9892], ["Ga", 0.281, 0.4686, 0.0065], ["Ga", 0.4904, 0.2682, 0.0099], ["Ga", 0.7764, 0.9649, 0.9942], ["Ga", 0.5006, 0.7812, 0.9985], ["Ga", 0.7846, 0.4549, 0.0086], ["O", 0.3442, 0.322, 0.8021], ["Zr", 0.4059, 0.5383, 0.6731], ["O", 0.2523, 0.1322, 0.777], ["Zr", 0.999, 0.8908, 0.7099], ["O", 0.5147, 0.2737, 0.5944], ["O", 0.041, 0.117, 0.6071], ["O", 0.0904, 0.1847, 0.9648], ["O", 0.633, 0.0999, 0.5128], ["O", 0.7376, 0.4811, 0.9526], ["O", 0.775, 0.6864, 0.8964], ["Hf", 0.6425, 0.1951, 0.7788], ["O", 0.9474, 0.2395, 0.893], ["Hf", 0.5669, 0.9681, 0.8242], ["O", 0.253, 0.2292, 0.5455], ["O", 0.357, 0.6464, 0.8057], ["O", 0.6375, 0.8943, 0.6899], ["O", 0.12, 0.6321, 0.524], ["O", 0.2362, 0.4956, 0.6569], ["Zr", 0.6048, 0.8099, 0.6327], ["O", 0.9027, 0.3632, 0.9802], ["O", 0.2739, 0.7641, 0.8979], ["O", 0.0903, 0.9895, 0.7614], ["Zr", 0.5095, 0.7245, 0.5257], ["Zr", 0.8584, 0.3786, 0.9136], ["O", 0.0362, 0.7051, 0.7559], ["Hf", 0.393, 0.924, 0.5816], ["Zr", 0.7188, 0.8442, 0.7445], ["Zr", 0.115, 0.9499, 0.5983], ["O", 0.7213, 0.0051, 0.938], ["O", 0.2671, 0.0429, 0.5973], ["O", 0.9956, 0.2099, 0.702], ["O", 0.238, 0.0048, 0.9387], ["O", 0.4697, 0.0761, 0.5778], ["O", 0.968, 0.3414, 0.5379], ["O", 0.2099, 0.2788, 0.6279], ["O", 0.447, 0.9199, 0.6487], ["Zr", 0.1336, 0.4386, 0.8308], ["O", 0.8659, 0.8859, 0.5082], ["O", 0.0785, 0.2945, 0.8076], ["Zr", 0.1401, 0.1297, 0.9078], ["O", 0.714, 0.4412, 0.7135], ["O", 0.9878, 0.3381, 0.6248], ["O", 0.4847, 0.7681, 0.5869], ["O", 0.7417, 0.2122, 0.7267], ["O", 0.3995, 0.5266, 0.6026], ["O", 0.9175, 0.545, 0.5679], ["O", 0.2089, 0.5123, 0.7799], ["Hf", 0.9888, 0.9341, 0.8203], ["O", 0.2582, 0.5129, 0.9482], ["O", 0.7335, 0.2808, 0.5486], ["O", 0.2453, 0.812, 0.7457], ["O", 0.7578, 0.4829, 0.87], ["Zr", 0.8939, 0.6149, 0.8525], ["O", 0.411, 0.8779, 0.829], ["O", 0.6344, 0.0088, 0.7607], ["O", 0.6746, 0.7771, 0.5281], ["O", 0.2609, 0.2542, 0.8925], ["O", 0.8716, 0.8579, 0.9633], ["Zr", 0.2978, 0.8512, 0.6799], ["O", 0.6691, 0.1054, 0.8417], ["O", 0.4774, 0.1149, 0.8007], ["O", 0.98, 0.4718, 0.8785], ["O", 0.7619, 0.7564, 0.6146], ["Zr", 0.641, 0.1292, 0.5834], ["O", 0.8411, 0.5785, 0.7906], ["O", 0.1364, 0.9189, 0.6716], ["O", 0.5112, 0.5653, 0.7393], ["O", 0.3765, 0.1554, 0.673], ["O", 0.5706, 0.3649, 0.7906], ["Zr", 0.1812, 0.6942, 0.7883], ["Zr", 0.5189, 0.0336, 0.6984], ["Hf", 0.3491, 0.9167, 0.8984], ["O", 0.3774, 0.9696, 0.7296], ["O", 0.2556, 0.8368, 0.6076], ["Hf", 0.8471, 0.386, 0.5844], ["O", 0.7582, 0.2866, 0.8163], ["O", 0.7344, 0.6684, 0.7237], ["O", 0.864, 0.5581, 0.6566], ["Zr", 0.9118, 0.1505, 0.6492], ["Zr", 0.346, 0.2387, 0.733], ["O", 0.3257, 0.6906, 0.5374], ["Zr", 0.692, 0.5498, 0.6597], ["Zr", 0.9389, 0.6787, 0.6155], ["O", 0.7205, 0.2679, 0.9005], ["O", 0.151, 0.8478, 0.8211], ["O", 0.8759, 0.8815, 0.7639], ["O", 0.3433, 0.6936, 0.6797], ["O", 0.6389, 0.9433, 0.5907], ["O", 0.0185, 0.4767, 0.7157], ["O", 0.5619, 0.6537, 0.6564], ["O", 0.6122, 0.1218, 0.6521], ["O", 0.7786, 0.2717, 0.6345], ["O", 0.9225, 0.7895, 0.8526], ["Zr", 0.6345, 0.602, 0.9215], ["Zr", 0.2633, 0.9554, 0.786], ["O", 0.9029, 0.9988, 0.679], ["O", 0.9605, 0.8505, 0.5963], ["Zr", 0.104, 0.271, 0.5754], ["Hf", 0.3641, 0.1821, 0.8409], ["Zr", 0.6129, 0.1268, 0.9135], ["O", 0.0935, 0.6205, 0.8448], ["O", 0.8472, 0.9872, 0.8579], ["Zr", 0.0731, 0.1762, 0.7597], ["O", 0.5269, 0.2075, 0.7255], ["O", 0.1874, 0.2848, 0.7208], ["Hf", 0.7946, 0.8625, 0.8968], ["Zr", 0.353, 0.1891, 0.6067], ["O", 0.9421, 0.7468, 0.6816], ["O", 0.06, 0.688, 0.9452], ["O", 0.3763, 0.4097, 0.7223], ["O", 0.9358, 0.1097, 0.7948], ["Zr", 0.8023, 0.8997, 0.5719], ["Zr", 0.1151, 0.3842, 0.6742], ["O", 0.4484, 0.8954, 0.5171], ["O", 0.5525, 0.4291, 0.6561], ["O", 0.5577, 0.1853, 0.9675], ["O", 0.5027, 0.6966, 0.8948], ["O", 0.5226, 0.4644, 0.9054], ["Zr", 0.9219, 0.6071, 0.7241], ["O", 0.6092, 0.798, 0.7902], ["O", 0.645, 0.8704, 0.8685], ["O", 0.5718, 0.5547, 0.8242], ["O", 0.8111, 0.0655, 0.5904], ["O", 0.0923, 0.9727, 0.5353], ["O", 0.1016, 0.6543, 0.6177], ["O", 0.4852, 0.2675, 0.8777], ["O", 0.6078, 0.6887, 0.9743], ["Zr", 0.3978, 0.4818, 0.783], ["Zr", 0.6252, 0.3784, 0.856], ["O", 0.2747, 0.0363, 0.8549], ["Zr", 0.8513, 0.1606, 0.8476], ["Zr", 0.5305, 0.4373, 0.5796], ["Zr", 0.1811, 0.633, 0.9072], ["O", 0.4193, 0.3819, 0.5173], ["O", 0.0524, 0.0362, 0.8672], ["Zr", 0.4952, 0.7145, 0.8327], ["Zr", 0.6651, 0.5365, 0.765], ["Hf", 0.3678, 0.3914, 0.9134], ["O", 0.3832, 0.3592, 0.9801], ["O", 0.2699, 0.4787, 0.8685], ["O", 0.4834, 0.0303, 0.8873], ["O", 0.6982, 0.481, 0.5969], ["O", 0.1549, 0.445, 0.5646], ["O", 0.4016, 0.8786, 0.9669], ["Zr", 0.2297, 0.5896, 0.5848], ["O", 0.557, 0.5554, 0.5268], ["Zr", 0.6491, 0.2802, 0.6803]]}, "structure_after_r2scan": {"lattice_angstrom": [[11.814, 0.0, 0.0], [0.0, 11.814, 0.0], [0.0, 0.0, 30.263]], "sites_fractional": [["Ga", 0.9778, 0.9606, 0.4866], ["Ga", 0.2832, 0.3015, 0.4923], ["Ga", 0.9938, 0.5204, 0.5255], ["Ga", 0.2066, 0.7181, 0.4889], ["Ga", 0.5132, 0.0071, 0.4837], ["Ga", 0.7072, 0.2299, 0.4913], ["Ga", 0.4823, 0.4788, 0.4776], ["Ga", 0.7496, 0.7853, 0.4806], ["As", 0.1275, 0.3913, 0.4458], ["Sb", 0.3658, 0.1319, 0.4433], ["As", 0.1144, 0.8602, 0.4385], ["Sb", 0.3682, 0.6314, 0.4345], ["As", 0.6204, 0.3656, 0.4368], ["Sb", 0.8777, 0.1335, 0.4463], ["As", 0.6252, 0.8893, 0.4311], ["Sb", 0.8715, 0.6133, 0.4514], ["Ga", 0.0192, 0.2582, 0.3952], ["Ga", 0.2371, 0.9981, 0.3929], ["Ga", 0.9971, 0.7337, 0.3925], ["Ga", 0.234, 0.4942, 0.3896], ["Ga", 0.5018, 0.2423, 0.3897], ["Ga", 0.7522, 0.0144, 0.3895], ["Ga", 0.512, 0.7528, 0.388], ["Ga", 0.7436, 0.5017, 0.3931], ["As", 0.125, 0.125, 0.3416], ["Sb", 0.375, 0.375, 0.3416], ["As", 0.125, 0.625, 0.3416], ["Sb", 0.375, 0.875, 0.3416], ["As", 0.625, 0.125, 0.3416], ["Sb", 0.875, 0.375, 0.3416], ["As", 0.625, 0.625, 0.3416], ["Sb", 0.875, 0.875, 0.3416], ["Ga", 0.0087, 0.0, 0.2928], ["Ga", 0.2413, 0.25, 0.2928], ["Ga", 0.0087, 0.5, 0.2928], ["Ga", 0.2413, 0.75, 0.2928], ["Ga", 0.5087, 0.0, 0.2928], ["Ga", 0.7413, 0.25, 0.2928], ["Ga", 0.5087, 0.5, 0.2928], ["Ga", 0.7413, 0.75, 0.2928], ["As", 0.125, 0.375, 0.244], ["Sb", 0.375, 0.125, 0.244], ["As", 0.125, 0.875, 0.244], ["Sb", 0.375, 0.625, 0.244], ["As", 0.625, 0.375, 0.244], ["Sb", 0.875, 0.125, 0.244], ["As", 0.625, 0.875, 0.244], ["Sb", 0.875, 0.625, 0.244], ["Ga", 0.0087, 0.25, 0.1952], ["Ga", 0.2413, 0.0, 0.1952], ["Ga", 0.0087, 0.75, 0.1952], ["Ga", 0.2413, 0.5, 0.1952], ["Ga", 0.5087, 0.25, 0.1952], ["Ga", 0.7413, 0.0, 0.1952], ["Ga", 0.5087, 0.75, 0.1952], ["Ga", 0.7413, 0.5, 0.1952], ["As", 0.125, 0.125, 0.1464], ["Sb", 0.375, 0.375, 0.1464], ["As", 0.125, 0.625, 0.1464], ["Sb", 0.375, 0.875, 0.1464], ["As", 0.625, 0.125, 0.1464], ["Sb", 0.875, 0.375, 0.1464], ["As", 0.625, 0.625, 0.1464], ["Sb", 0.875, 0.875, 0.1464], ["Ga", 0.0119, 0.0015, 0.0964], ["Ga", 0.2414, 0.2451, 0.0978], ["Ga", 0.011, 0.5055, 0.0982], ["Ga", 0.2385, 0.7478, 0.0956], ["Ga", 0.5097, 0.0046, 0.0971], ["Ga", 0.7398, 0.2439, 0.0973], ["Ga", 0.5101, 0.5053, 0.0965], ["Ga", 0.7387, 0.7479, 0.097], ["As", 0.1289, 0.3781, 0.0515], ["Sb", 0.371, 0.1224, 0.0458], ["As", 0.1235, 0.8756, 0.0443], ["Sb", 0.3783, 0.632, 0.0447], ["As", 0.626, 0.3733, 0.0493], ["Sb", 0.8741, 0.1196, 0.0463], ["As", 0.6236, 0.8771, 0.049], ["Sb", 0.8841, 0.6328, 0.0472], ["Ga", 0.9988, 0.269, 0.005], ["Ga", 0.2654, 0.9731, 0.9953], ["Ga", 0.9887, 0.7754, 0.9917], ["Ga", 0.2727, 0.4682, 0.0032], ["Ga", 0.487, 0.2712, 0.001], ["Ga", 0.7768, 0.9545, 0.0007], ["Ga", 0.4882, 0.7871, 0.9956], ["Ga", 0.7827, 0.4664, 0.0088], ["O", 0.3214, 0.3388, 0.7958], ["Zr", 0.3735, 0.5531, 0.6716], ["O", 0.2175, 0.149, 0.7754], ["Zr", 0.97, 0.912, 0.7086], ["O", 0.4895, 0.2838, 0.5982], ["O", 0.0063, 0.1325, 0.6039], ["O", 0.0863, 0.1971, 0.9652], ["O", 0.6161, 0.1049, 0.5134], ["O", 0.7483, 0.5101, 0.9523], ["O", 0.7597, 0.7001, 0.8873], ["Hf", 0.6541, 0.2047, 0.774], ["O", 0.9634, 0.271, 0.8955], ["Hf", 0.5362, 0.9879, 0.8241], ["O", 0.2243, 0.2459, 0.545], ["O", 0.3079, 0.6789, 0.7945], ["O", 0.5937, 0.9059, 0.6958], ["O", 0.0993, 0.6404, 0.5218], ["O", 0.1993, 0.5107, 0.6536], ["Zr", 0.5716, 0.8273, 0.6364], ["O", 0.8939, 0.3703, 0.9796], ["O", 0.2929, 0.7707, 0.8873], ["O", 0.0575, 0.0111, 0.7594], ["Zr", 0.4847, 0.7337, 0.5287], ["Zr", 0.8463, 0.3967, 0.9133], ["O", 0.9706, 0.6764, 0.7797], ["Hf", 0.3648, 0.9376, 0.581], ["Zr", 0.6841, 0.8521, 0.748], ["Zr", 0.0837, 0.9658, 0.597], ["O", 0.715, 0.9968, 0.9468], ["O", 0.2379, 0.058, 0.5962], ["O", 0.9673, 0.2238, 0.6987], ["O", 0.2116, 0.0165, 0.9384], ["O", 0.4394, 0.0912, 0.5751], ["O", 0.9342, 0.3625, 0.5363], ["O", 0.177, 0.2904, 0.6271], ["O", 0.4129, 0.9365, 0.6486], ["Zr", 0.1094, 0.4391, 0.838], ["O", 0.8441, 0.8927, 0.5099], ["O", 0.0356, 0.3094, 0.8072], ["Zr", 0.1178, 0.1569, 0.9048], ["O", 0.6792, 0.4556, 0.713], ["O", 0.9522, 0.3511, 0.6234], ["O", 0.4561, 0.7837, 0.5885], ["O", 0.7294, 0.2304, 0.7176], ["O", 0.3685, 0.5352, 0.6009], ["O", 0.8865, 0.5654, 0.571], ["O", 0.1641, 0.5201, 0.7845], ["Hf", 0.9562, 0.9565, 0.8179], ["O", 0.2419, 0.5193, 0.9453], ["O", 0.7013, 0.2962, 0.547], ["O", 0.1691, 0.8248, 0.7402], ["O", 0.7216, 0.4776, 0.871], ["Zr", 0.8827, 0.6403, 0.8421], ["O", 0.3782, 0.9023, 0.8273], ["O", 0.6197, 0.0274, 0.7647], ["O", 0.6518, 0.788, 0.5299], ["O", 0.2134, 0.2933, 0.8813], ["O", 0.8686, 0.856, 0.9645], ["Zr", 0.2579, 0.8617, 0.6783], ["O", 0.6261, 0.1407, 0.842], ["O", 0.4324, 0.1128, 0.7991], ["O", 0.9502, 0.4891, 0.8699], ["O", 0.7302, 0.7739, 0.6195], ["Zr", 0.6115, 0.1416, 0.5834], ["O", 0.78, 0.5865, 0.7911], ["O", 0.1016, 0.9435, 0.6683], ["O", 0.4726, 0.5713, 0.7349], ["O", 0.3495, 0.1678, 0.6739], ["O", 0.5785, 0.3679, 0.7924], ["Zr", 0.1368, 0.7093, 0.7899], ["Zr", 0.4822, 0.0507, 0.6993], ["Hf", 0.3272, 0.9391, 0.8981], ["O", 0.3377, 0.9678, 0.7292], ["O", 0.2257, 0.8527, 0.6071], ["Hf", 0.8132, 0.4021, 0.5837], ["O", 0.7632, 0.291, 0.816], ["O", 0.6971, 0.6877, 0.7225], ["O", 0.828, 0.5747, 0.6586], ["Zr", 0.877, 0.1649, 0.6473], ["Zr", 0.3143, 0.2618, 0.7312], ["O", 0.3019, 0.7004, 0.5379], ["Zr", 0.6561, 0.5674, 0.6614], ["Zr", 0.9094, 0.6943, 0.6199], ["O", 0.7345, 0.2602, 0.9006], ["O", 0.1181, 0.8698, 0.8199], ["O", 0.8486, 0.8904, 0.7645], ["O", 0.3059, 0.7062, 0.68], ["O", 0.6068, 0.955, 0.5921], ["O", 0.9828, 0.49, 0.7139], ["O", 0.5244, 0.6684, 0.6551], ["O", 0.5794, 0.1278, 0.6532], ["O", 0.7406, 0.2799, 0.6302], ["O", 0.9069, 0.8165, 0.8534], ["Zr", 0.6278, 0.6066, 0.9165], ["Zr", 0.2302, 0.9728, 0.7833], ["O", 0.8675, 0.012, 0.6775], ["O", 0.9279, 0.8651, 0.599], ["Zr", 0.072, 0.2886, 0.5734], ["Hf", 0.3318, 0.2025, 0.8361], ["Zr", 0.619, 0.1021, 0.9112], ["O", 0.084, 0.6386, 0.8532], ["O", 0.8334, 0.0176, 0.8656], ["Zr", 0.038, 0.1943, 0.7579], ["O", 0.5088, 0.2205, 0.7279], ["O", 0.1534, 0.3015, 0.7207], ["Hf", 0.7839, 0.8734, 0.8987], ["Zr", 0.3214, 0.2019, 0.6056], ["O", 0.93, 0.7508, 0.6906], ["O", 0.0796, 0.7188, 0.9479], ["O", 0.3339, 0.4271, 0.7187], ["O", 0.8917, 0.1201, 0.7883], ["Zr", 0.7701, 0.9097, 0.5727], ["Zr", 0.0809, 0.3976, 0.6728], ["O", 0.4261, 0.9029, 0.5169], ["O", 0.5199, 0.4433, 0.6552], ["O", 0.553, 0.1928, 0.9563], ["O", 0.5117, 0.7098, 0.8878], ["O", 0.5168, 0.4689, 0.9062], ["Zr", 0.8755, 0.6095, 0.7272], ["O", 0.572, 0.8168, 0.7956], ["O", 0.6386, 0.9206, 0.8716], ["O", 0.4959, 0.566, 0.8168], ["O", 0.7798, 0.0764, 0.5899], ["O", 0.0706, 0.9768, 0.5336], ["O", 0.0716, 0.6746, 0.6156], ["O", 0.4455, 0.2864, 0.8736], ["O", 0.5941, 0.6992, 0.9684], ["Zr", 0.348, 0.5091, 0.7817], ["Zr", 0.6169, 0.3505, 0.8589], ["O", 0.2465, 0.0623, 0.8578], ["Zr", 0.8677, 0.1844, 0.8496], ["Zr", 0.5022, 0.4471, 0.5792], ["Zr", 0.1854, 0.6531, 0.907], ["O", 0.4039, 0.3863, 0.5175], ["O", 0.0287, 0.0844, 0.855], ["Zr", 0.442, 0.7325, 0.8326], ["Zr", 0.6178, 0.5335, 0.7684], ["Hf", 0.3587, 0.4102, 0.908], ["O", 0.3728, 0.3623, 0.9741], ["O", 0.2732, 0.5059, 0.8619], ["O", 0.463, 0.0381, 0.8902], ["O", 0.6677, 0.4953, 0.598], ["O", 0.1186, 0.4596, 0.5647], ["O", 0.3813, 0.8857, 0.9654], ["Zr", 0.1986, 0.6018, 0.5843], ["O", 0.5335, 0.5655, 0.527], ["Zr", 0.6128, 0.2933, 0.6769]]}, "definitions": "The barrier for holes is the channel's valence edge less the insulator's, and that for electrons is the insulator's conduction edge less the channel's. By our own rule, the glass's valence edge passes over one filled level for every 20 anions, which in oxides usually puts it 0.2 to 0.7 eV under the highest, and with nitrogen can put it further. Its conduction edge passes over up to as many empty levels that are spread over fewer than ten atoms.", "run_times": ["r²SCAN and HSE06 on the channel's crystal in our DFT code (8 atoms): 91 s on 16 vCPUs (AMD EPYC).", "melt, quench and vibrations of the glass with PET-MAD, 6 runs (105 atoms): 776 to 2,480 s each on 4 vCPUs (AMD EPYC, Intel Xeon).", "r²SCAN relaxation of the glass in our DFT code, 6 runs (105 atoms): 126 to 591 s each on 16 vCPUs (AMD EPYC, Intel Xeon).", "levels of the glass in our DFT code, once with HSE06 and twice with dielectric-dependent PBE0, 6 runs (105 atoms): 230 to 538 s each on 16 vCPUs (AMD EPYC, Intel Xeon).", "melt and quench of the insulator on the channel with PET-MAD, 10 runs (235 atoms): 645 to 1,316 s each on 16 vCPUs (AMD EPYC, Intel Xeon).", "r²SCAN relaxation of the stack in our DFT code, 10 runs (235 atoms): 306 to 740 s each on 16 vCPUs (AMD EPYC, Intel Xeon)."]}